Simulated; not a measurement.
{"formula": "Ca2YWO6", "space_group": "C2/m", "property": "a calculation that gave no result", "of": {"calculation": "magnetocrystalline anisotropy", "settings": {"functional": "r2SCAN", "self-consistent": false}}, "method": {"name": "magnetocrystalline anisotropy, for the crystal as relaxed in r²SCAN+U (U = 3 eV on W)", "program": "dft"}, "notes": ["The remaining notes are on the crystal's structure and ground state.", "The gap in r²SCAN+U may be too narrow, but a U on Mo or W can also open a gap in a crystal that is really a metal.", "The magnetic orders were compared without spin–orbit coupling, which is strong on W, and can change which is lowest.", "r²SCAN+U can choose the wrong magnetic order, or give one to a crystal that really has none.", "A U can give moments to a compound with one d electron that really has none, as it does the metal SrVO₃, and VO₂, whose ions really pair."], "caution": "The crystal's structure or ground state is in some doubt; see the notes after the results.", "structure": {"cell": {"a": 9.744, "b": 5.799, "c": 5.704, "beta": 124.89}, "sites": [["Ca", "4i", 0.2479, 0, 0.7145], ["Y", "2a", 0, 0, 0], ["W", "2d", 0, 0.5, 0.5], ["O", "4i", 0.2755, 0, 0.1556], ["O", "8j", 0.0689, 0.2596, 0.3327]], "relaxed_in": "r²SCAN+U (U = 3 eV on W)", "starting_structure": "a calculated one from the Alexandria database"}, "ground_state": {"method": "r²SCAN+U", "program": "dft", "energy_above_hull_meV_per_atom": 83, "magnetic_order": "antiferromagnetic"}, "notes_on_the_results": {"notes": ["The anisotropy is not settled, since second variation couldn't be solved, and self-consistent runs alone aren't made for an order of so low a symmetry. The finest k-mesh has 60 points, with a smearing of 0.05 eV.", "The remaining notes are on the crystal's structure and ground state.", "The lowest calculated mixture of competing phases rests on the fitted energy of W, with which that metal's compounds are usually off by 0.1 eV for each of its atoms, and seldom by over 0.3. Alloys and other metal-rich compounds of W are left out in r²SCAN+U, and one of them might lower the mixture."]}, "run_times": {"this_calculation": ["r²SCAN single point with force-theorem magnetic anisotropy, stopped by an error (20 atoms, 32 k-points, spin-polarised): 34 s on 16 vCPUs (AMD EPYC).", "r²SCAN single point, 2 runs (20 atoms, spin-polarised): 24 s (32 k-points) and 27 s (60 k-points) on 16 vCPUs (AMD EPYC).", "pymatgen, Ewald sums of magnetic dipoles: 1 s on 4 vCPUs (Intel Xeon).", "Together these used 23 vCPU-minutes."]}}